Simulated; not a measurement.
{"material": "amorphous SiO₂/largely crystalline HfO₂ with an oxide layer of 50% Tb and 50% Ti", "family": "dipole layers between amorphous silica and largely crystalline hafnia", "design": {"dopant": "Tb", "codopant": "Ti", "share": 50}, "added_cations_1e14_per_cm2": {"Tb": 3.63, "Ti": 3.63}, "method": "Learned potentials made this structure. NEP89 quenched the two films, and PET-MAD relaxed them, and then, with every mass set to 25 u, melted the middle of the stack at 5000 K, held it at 3200 K for 4.5 ps, cooled it to 1400 K in 9 ps and then to 100 K, and relaxed it. r²SCAN in our DFT code at 500 eV (PAW, Γ point, dipole correction) then relaxed it for up to 12 steps, towards 0.12 eV/Å. Atoms tagged 0 stayed where the potentials put them, and those tagged 2 moved as one body. The undoped stacks' and crystalline oxides' values were calculated beforehand in our DFT code, with the same PAW files. A threshold shift is the vacuum step of a blank, which is the same stack with a layer of HfO₂, less this stack's. The learned potential is poor for open 4f shells, so it melted Y in place of Tb, and only the DFT relaxation tells the two apart. There Tb is trivalent, with its 4f electrons held in the core, so their levels are left out of the gap.", "check_against_measurements": "This method missed its check: for six elements, differences between mean shifts were 0.32 V off, where 0.25 was allowed and predicting no change gives 0.44. That supports a large change's direction, and not its size. The other quantities are unchecked. No measured shift was compared for Tb. Measured with Ti alone, in other stacks: about +0.25 V for 1 nm of its oxide (Maeng et al., Applied Physics Letters 96, 082905, 2010).", "limits": "There is no silicon channel, gate metal or fixed charge, and the layer was put at the interface by hand. The potentials have no explicit long-range electrostatics. PET-MAD's energies favour large dipoles more than r²SCAN's do, so it probably exaggerates differences between layers. The slab's free faces can set its gap. The melt's height is fixed by an assumed volume for each oxide, which the added thickness mostly repeats.", "note": "This is one small glass. Its step scatters from glass to glass by 0.6 to 1.2 V, depending on the layer, so only the mean of many is a prediction. A state's shares are as our DFT code divides it among the atoms, and another division would give other shares.", "caution": "Some of these results are doubtful; see the notes after them.", "zero_of_the_shifts": "The blank only adds HfO₂ to HfO₂, which should shift nothing, yet its vacuum step lies 0.26 ± 0.05 V from that of the stack with no layer, for an unknown cause. So the zero of these shifts is unsure by about that much, and those from the blank were mostly more negative than the measured ones. This layer's mean shift is negative from the blank and positive from the stack with no layer, so the calculation doesn't show which way it moves a threshold.", "threshold_shift_of_all_cells_V": {"mean": -0.234, "standard_error": 0.068, "cells": 128, "mean_from_the_stack_with_no_layer": 0.031}, "r2SCAN": {"vacuum_step_hafnia_less_silica_eV": -3.067, "slab_gap_eV": 2.259, "highest_filled_state_shares": {"O": 0.95, "Si": 0.02, "Hf": 0.0, "Tb": 0.03, "Ti": 0.0}, "lowest_empty_state_shares": {"O": 0.21, "Si": 0.0, "Hf": 0.05, "Tb": 0.0, "Ti": 0.74}, "threshold_shift_V": 1.064, "largest_force_left_eV_per_angstrom": 0.108, "dopants": {"Tb": {"effective_coordination_number": 5.2, "oxygen_bond_angstrom": 2.268, "share_of_its_oxygens_on_Si": 0.42, "share_of_its_oxygens_on_Hf": 0.47}, "Ti": {"effective_coordination_number": 4.2, "oxygen_bond_angstrom": 1.877, "share_of_its_oxygens_on_Si": 0.12, "share_of_its_oxygens_on_Hf": 0.76}}, "Si_O_Si_bridges": 44, "oxygens_on_one_Si": 9, "O_O_bonds": 0}, "structure_from_the_learned_potentials": {"cell_angstrom": [10.5, 10.5, 30.0], "elements": "O O Si O Si Si Si O O O O Si O O O O O O O Si O Si O Si O Si Si O O Si O Si O O O O O Si O O Si O Si Si O O Si O O O O Si Si O O O Si O Si O O O O O O O O Si O Si Si O Hf O O Hf O Hf O O Hf O Hf O O O O O Hf Hf O O Hf O O O O Hf O O Hf O O O O O O O Hf Hf O O O O Hf O Hf O Hf Hf O O Hf Hf Hf O O Hf O O Hf O Hf O O O O Hf O Hf O O O O O O O O Tb O O O O O O Ti Ti O O Ti Tb O Tb Tb O Ti", "tags": "0111000110110110100101010110110110111100010001011111101100011000100111012211111112222121122112112121121111221221212222211222112122222111221121211111111111111111111111", "positions_angstrom": [[1.367, 3.552, 9.499], [0.405, 5.168, 11.273], [6.894, 4.847, 10.051], [6.384, 5.615, 11.46], [2.68, 0.043, 7.704], [1.785, 3.06, 8.003], [7.221, 2.867, 6.388], [5.44, 1.061, 13.711], [7.476, 9.344, 12.049], [1.906, 1.447, 7.936], [5.534, 0.378, 11.161], [7.831, 8.858, 13.527], [5.672, 4.278, 9.091], [4.992, 8.441, 18.186], [7.007, 7.416, 13.578], [3.459, 10.0, 9.05], [9.477, 3.09, 15.118], [0.466, 3.497, 7.078], [2.461, 7.602, 9.03], [8.456, 2.141, 14.365], [6.526, 1.433, 5.987], [3.315, 7.692, 12.476], [8.234, 2.994, 7.74], [7.064, 10.398, 10.912], [9.153, 5.465, 7.01], [7.117, 5.902, 12.927], [4.766, 1.319, 12.241], [6.089, 9.77, 7.221], [0.17, 10.043, 12.304], [6.168, 0.6, 15.038], [8.081, 5.749, 9.329], [0.482, 8.773, 11.398], [10.029, 2.702, 11.248], [5.876, 3.805, 6.601], [9.014, 0.702, 13.981], [9.895, 7.545, 11.513], [8.665, 5.558, 12.691], [0.816, 3.63, 11.016], [10.291, 7.312, 8.323], [7.688, 7.738, 7.799], [4.943, 3.433, 7.912], [8.122, 1.073, 11.002], [8.811, 6.591, 8.131], [9.366, 3.856, 6.858], [3.839, 0.305, 6.557], [4.048, 8.299, 11.143], [5.399, 0.698, 6.953], [1.881, 3.128, 12.12], [0.421, 6.14, 13.713], [6.356, 5.078, 14.125], [6.896, 9.641, 14.675], [10.129, 6.142, 12.288], [8.45, 2.551, 11.462], [5.242, 8.067, 9.011], [7.662, 3.551, 10.532], [7.946, 2.811, 12.99], [3.756, 8.474, 9.582], [8.5, 3.417, 5.469], [6.584, 8.789, 8.388], [3.2, 0.938, 12.488], [3.496, 6.1, 12.644], [1.533, 9.385, 7.408], [3.312, 3.668, 7.701], [7.314, 9.8, 9.437], [5.199, 0.112, 16.241], [0.505, 9.265, 9.801], [5.182, 1.82, 8.143], [10.384, 10.313, 13.924], [4.903, 2.871, 11.907], [2.157, 1.949, 13.246], [1.046, 8.33, 8.587], [1.777, 8.077, 12.077], [8.337, 9.62, 22.997], [4.839, 0.555, 24.524], [8.332, 4.315, 20.919], [0.882, 8.82, 16.998], [1.336, 4.211, 20.855], [4.184, 6.461, 18.103], [8.456, 9.237, 20.704], [2.895, 4.732, 18.69], [9.858, 2.963, 20.369], [10.084, 5.488, 22.716], [1.332, 4.369, 23.001], [3.087, 0.232, 22.713], [3.085, 5.479, 22.706], [0.425, 9.871, 15.5], [10.087, 0.237, 22.705], [9.473, 1.874, 18.414], [1.125, 5.669, 19.338], [6.586, 6.955, 24.098], [1.334, 0.554, 24.525], [3.938, 8.408, 13.789], [3.074, 8.08, 20.514], [1.332, 2.996, 24.475], [3.081, 2.077, 18.29], [10.166, 4.328, 18.895], [4.831, 2.997, 24.479], [9.706, 3.514, 17.012], [3.084, 2.953, 22.519], [5.668, 5.112, 18.165], [6.33, 1.828, 20.711], [8.333, 5.808, 24.531], [1.519, 9.44, 20.839], [7.987, 4.592, 16.909], [10.128, 7.089, 18.925], [1.194, 1.867, 20.013], [10.085, 8.211, 22.518], [6.585, 8.209, 22.514], [6.507, 4.925, 19.974], [10.086, 6.958, 24.103], [4.836, 5.806, 24.52], [4.827, 4.114, 20.885], [10.087, 2.961, 22.517], [6.719, 3.042, 19.311], [3.086, 6.952, 24.094], [3.086, 8.205, 22.51], [10.087, 1.704, 24.099], [6.587, 0.236, 22.707], [6.586, 1.702, 24.103], [3.086, 3.052, 20.191], [8.455, 1.428, 20.726], [8.337, 0.554, 24.525], [1.336, 9.619, 22.996], [3.086, 1.702, 24.103], [10.358, 8.374, 20.416], [4.396, 1.502, 20.372], [8.335, 8.249, 24.471], [6.32, 8.425, 19.834], [4.835, 8.247, 24.468], [8.338, 2.996, 24.473], [4.835, 4.364, 23.0], [6.586, 5.484, 22.709], [8.336, 4.371, 23.003], [10.403, 9.856, 18.713], [4.838, 6.811, 20.157], [2.306, 10.128, 17.823], [1.338, 8.248, 24.469], [4.837, 9.618, 22.997], [4.686, 9.334, 20.817], [8.538, 0.176, 19.102], [1.338, 5.807, 24.527], [7.406, 6.723, 19.396], [6.581, 2.957, 22.522], [7.846, 8.905, 18.136], [6.491, 0.147, 19.396], [4.47, 6.25, 16.172], [6.96, 6.953, 16.455], [9.352, 8.796, 13.974], [2.798, 3.464, 16.516], [9.79, 7.386, 16.456], [2.879, 2.901, 14.396], [7.242, 1.755, 15.434], [1.319, 6.891, 20.913], [0.802, 4.845, 16.5], [1.854, 7.419, 15.959], [6.218, 4.952, 16.239], [8.254, 7.197, 17.634], [0.975, 1.146, 13.922], [5.003, 3.692, 15.974], [1.234, 1.134, 18.307], [5.247, 8.196, 15.376], [2.39, 7.351, 18.675], [4.441, 0.25, 18.298], [4.346, 4.312, 13.32], [0.967, 2.216, 16.92], [0.51, 6.364, 15.476]]}, "structure_after_r2SCAN": {"cell_angstrom": [10.5, 10.5, 30.0], "elements": "O O Si O Si Si Si O O O O Si O O O O O O O Si O Si O Si O Si Si O O Si O Si O O O O O Si O O Si O Si Si O O Si O O O O Si Si O O O Si O Si O O O O O O O O Si O Si Si O Hf O O Hf O Hf O O Hf O Hf O O O O O Hf Hf O O Hf O O O O Hf O O Hf O O O O O O O Hf Hf O O O O Hf O Hf O Hf Hf O O Hf Hf Hf O O Hf O O Hf O Hf O O O O Hf O Hf O O O O O O O O Tb O O O O O O Ti Ti O O Ti Tb O Tb Tb O Ti", "tags": "0111000110110110100101010110110110111100010001011111101100011000100111012211111112222121122112112121121111221221212222211222112122222111221121211111111111111111111111", "positions_angstrom": [[1.367, 3.552, 9.499], [0.327, 5.205, 11.151], [6.878, 4.87, 10.018], [6.335, 5.654, 11.406], [2.68, 0.043, 7.704], [1.785, 3.06, 8.003], [7.221, 2.867, 6.388], [5.402, 1.193, 13.599], [7.422, 9.403, 12.011], [1.906, 1.447, 7.936], [5.512, 0.432, 11.08], [7.768, 8.914, 13.476], [5.672, 4.278, 9.091], [4.832, 8.459, 17.909], [6.947, 7.472, 13.511], [3.459, 10.0, 9.05], [9.41, 3.237, 14.929], [0.466, 3.497, 7.078], [2.461, 7.602, 9.03], [8.394, 2.216, 14.258], [6.526, 1.433, 5.987], [3.262, 7.753, 12.472], [8.234, 2.994, 7.74], [7.04, 10.449, 10.866], [9.153, 5.465, 7.01], [7.067, 5.968, 12.85], [4.716, 1.387, 12.114], [6.089, 9.77, 7.221], [0.127, 10.061, 12.259], [6.109, 0.703, 14.923], [8.081, 5.749, 9.329], [0.444, 8.784, 11.373], [10.006, 2.734, 11.286], [5.876, 3.805, 6.601], [8.984, 0.783, 13.926], [9.821, 7.587, 11.473], [8.608, 5.592, 12.632], [0.774, 3.665, 10.98], [10.291, 7.312, 8.323], [7.688, 7.738, 7.799], [4.943, 3.433, 7.912], [8.123, 1.1, 10.94], [8.811, 6.591, 8.131], [9.366, 3.856, 6.858], [3.839, 0.305, 6.557], [4.018, 8.332, 11.148], [5.399, 0.698, 6.953], [1.843, 3.217, 12.101], [0.378, 6.113, 13.59], [6.335, 5.119, 14.045], [6.827, 9.73, 14.596], [10.058, 6.16, 12.182], [8.42, 2.577, 11.406], [5.242, 8.067, 9.011], [7.661, 3.582, 10.477], [7.815, 2.835, 12.898], [3.756, 8.474, 9.582], [8.5, 3.417, 5.469], [6.584, 8.789, 8.388], [3.156, 0.973, 12.356], [3.492, 6.178, 12.69], [1.533, 9.385, 7.408], [3.312, 3.668, 7.701], [7.314, 9.8, 9.437], [5.116, 0.23, 16.11], [0.505, 9.265, 9.801], [5.182, 1.82, 8.143], [10.336, 10.374, 13.854], [4.824, 2.931, 11.754], [2.123, 1.969, 13.144], [1.046, 8.33, 8.587], [1.714, 8.063, 12.059], [8.139, 9.648, 22.756], [4.64, 0.583, 24.283], [8.137, 4.307, 20.692], [0.809, 8.816, 16.865], [1.16, 4.236, 20.635], [3.996, 6.487, 17.873], [8.259, 9.257, 20.494], [2.744, 4.778, 18.504], [9.678, 2.958, 20.152], [9.886, 5.516, 22.475], [1.134, 4.396, 22.76], [2.888, 0.26, 22.472], [2.887, 5.507, 22.465], [0.371, 9.937, 15.426], [9.888, 0.265, 22.464], [9.304, 1.881, 18.192], [0.942, 5.676, 19.105], [6.388, 6.983, 23.857], [1.136, 0.582, 24.285], [3.81, 8.548, 13.767], [2.871, 8.141, 20.263], [1.134, 3.024, 24.234], [2.924, 2.124, 18.109], [9.979, 4.333, 18.724], [4.633, 3.025, 24.238], [9.561, 3.539, 16.848], [2.886, 2.981, 22.278], [5.504, 5.175, 17.964], [6.191, 1.826, 20.49], [8.135, 5.835, 24.291], [1.304, 9.468, 20.621], [7.876, 4.654, 16.793], [9.901, 7.044, 18.764], [1.018, 1.889, 19.805], [9.887, 8.238, 22.278], [6.387, 8.236, 22.274], [6.319, 4.945, 19.75], [9.888, 6.986, 23.862], [4.638, 5.834, 24.28], [4.62, 4.196, 20.658], [9.888, 2.989, 22.277], [6.503, 3.051, 19.084], [2.888, 6.98, 23.853], [2.888, 8.233, 22.269], [9.889, 1.732, 23.858], [6.389, 0.264, 22.466], [6.388, 1.73, 23.862], [2.918, 3.092, 19.986], [8.291, 1.424, 20.494], [8.139, 0.582, 24.284], [1.137, 9.647, 22.756], [2.888, 1.73, 23.862], [10.15, 8.376, 20.193], [4.241, 1.556, 20.2], [8.137, 8.277, 24.23], [6.143, 8.445, 19.603], [4.637, 8.275, 24.227], [8.14, 3.024, 24.232], [4.637, 4.392, 22.759], [6.388, 5.511, 22.468], [8.138, 4.399, 22.762], [10.221, 9.826, 18.517], [4.625, 6.88, 19.918], [2.177, 10.144, 17.721], [1.14, 8.276, 24.228], [4.639, 9.646, 22.756], [4.486, 9.388, 20.565], [8.367, 0.173, 18.854], [1.14, 5.834, 24.286], [7.228, 6.749, 19.228], [6.382, 2.985, 22.281], [7.67, 8.906, 17.94], [6.328, 0.155, 19.189], [4.339, 6.276, 15.969], [6.848, 6.96, 16.285], [9.283, 8.86, 13.936], [2.674, 3.521, 16.351], [9.687, 7.43, 16.322], [2.874, 2.872, 14.302], [7.205, 1.83, 15.359], [1.158, 6.913, 20.675], [0.673, 4.904, 16.45], [1.731, 7.432, 15.772], [6.12, 4.99, 16.056], [8.127, 7.19, 17.466], [0.944, 1.184, 13.839], [4.897, 3.742, 15.792], [1.081, 1.156, 18.108], [5.155, 8.313, 15.327], [2.176, 7.408, 18.421], [4.287, 0.308, 18.132], [4.321, 4.331, 13.248], [0.828, 2.249, 16.735], [0.381, 6.376, 15.341]]}, "notes_on_the_results": {"known_limit": "Where our DFT code holds a lanthanide's 4f shell in the core, it uses pslibrary's PAW files with an added f projector. That projector was set by agreement with VASP, so a repeat in VASP isn't wholly independent. "}, "run_times": ["melt and quench of 2 cells with the learned potential PET-MAD, 64 runs (166 atoms): 2,041 to 7,983 s each on 4 vCPUs (AMD EPYC, Intel Xeon).", "r²SCAN relaxation in our DFT code, 128 runs (166 atoms): 125 to 1,268 s each on 16 vCPUs (AMD EPYC, Intel Xeon).", "HSE06 single point in our DFT code, 4 runs (166 atoms): 578 to 921 s each on 16 vCPUs (AMD EPYC, Intel Xeon)."]}